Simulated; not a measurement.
{"formula": "MnB4", "space_group": "P2_1/c", "property": "the elastic constants, and the bulk, shear and Young's moduli", "method": {"name": "small strains, starting from the crystal as relaxed in vdW-DF2", "program": "VASP 6.6.1", "run_in": "vdW-DF2", "as_run": ["VASP strained the relaxed crystal, in vdW-DF2."], "by_quantity": ["bulk modulus: vdW-DF2, Hill's mean"], "in_general": "The cell is strained slightly along each independent direction, its atoms are relaxed, and the elastic constants are read from the stresses, in the ground state's own method and magnetic order. The moduli are Hill's means for a dense polycrystal at 0 K. They say how a perfect crystal gives at first, and nothing of when it yields or breaks. Our DFT code, VASP or ABINIT gives the forces and stresses, and our own scripts fit the constants to them. Outside our DFT code they also relax the atoms, and they correct VASP's stress for its cutoff."}, "notes": ["VASP strained the relaxed crystal, in vdW-DF2."], "structure": {"cell": {"a": 5.553, "b": 5.371, "c": 5.579, "beta": 115.35}, "sites": [["Mn", "4e", 0.2288, 0.0003, 0.2236], ["B", "4e", 0.1374, 0.6845, 0.3618], ["B", "4e", 0.1692, 0.1337, 0.8284], ["B", "4e", 0.3384, 0.6331, 0.1587], ["B", "4e", 0.3672, 0.1777, 0.6313]], "relaxed_in": "vdW-DF2", "starting_structure": "a calculated one from the Materials Project"}, "values": {"bulk_modulus_in_GPa": 238, "shear_modulus_in_GPa": 219, "Young's_modulus_in_GPa": 502}, "notes_on_the_results": {"notes": ["Elastic constants in GPa (atoms relaxed under strains of about 2%, x along a and y in the plane of a and b): C₁₁ = 463, C₁₂ = 72.5, C₁₃ = 73.8, C₂₂ = 821, C₂₃ = 80.7, C₃₃ = 474, C₄₄ = 209, C₅₅ = 197, C₆₆ = 199, C₁₅ = 12.6, C₂₅ = −2.9, C₃₅ = −3.2, C₄₆ = −0.1.", "A polycrystal, by Hill's mean: bulk modulus 238 GPa, shear modulus 219 GPa, Young's modulus 502 GPa, Poisson's ratio 0.15."]}, "run_times": {"this_calculation": ["The learned potential PET-OMat, finite-difference Hessian to precondition DFT's relaxation, 8 runs (20 atoms): 11 to 15 s each on 4 vCPUs (AMD EPYC), summing to 1.8 min.", "VASP, vdW-DF2 relaxation in a fixed cell for the elastic constants, 8 runs (20 atoms, 11×11×11 k-mesh): from 21 min (5 steps) to 95 min (6 steps) on 32 vCPUs, summing to 6.9 h.", "Together these used 222 vCPU-hours."]}}